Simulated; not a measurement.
{"formula": "BaCoRhP2", "space_group": "I-4m2", "property": "altermagnetism and spin splitting", "method": {"name": "r²SCAN", "program": "dft", "known_error": "Its classing of a given order agreed with a second analysis for all 137 antiferromagnets in our tests, so it is as sure as the calculated order and structure."}, "notes": ["In the calculated order, spins are opposed in all of the Co–Co pairs at 3.92 Å and in none at 5.55 Å. The real crystal's pattern can be another.", "The remaining notes are on the crystal's structure and ground state.", "r²SCAN puts the magnetic metals Cr, Fe and Co too low in energy beside many of their compounds, so one that has been made can seem unstable, most of all where that element is among its competing phases.", "r²SCAN can give a metal moments that are too large, or that the real one lacks, and can choose the wrong order."], "structure": {"cell": {"a": 3.922, "c": 12.451}, "sites": [["Ba", "2a", 0, 0, 0], ["Co", "2c", 0, 0.5, 0.25], ["Rh", "2d", 0, 0.5, 0.75], ["P", "4e", 0, 0, 0.3442]], "relaxed_in": "r²SCAN", "starting_structure": "a calculated one from the Alexandria database"}, "values": {"is_altermagnet": false, "largest_spin_moment_within_a_sphere_μB": 1.14}, "ground_state": {"method": "r²SCAN", "program": "dft", "energy_above_hull_meV_per_atom": 18, "magnetic_order": "antiferromagnetic"}, "notes_on_the_results": {"notes": ["It isn't an altermagnet, since a translation takes one spin's atoms to the other's, which makes the two spins' bands the same at every k-point. None of the orders that were searched is one."]}}